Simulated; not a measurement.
{"formula": "AgAlTeS", "space_group": "Cc", "property": "surface energy and band edges", "of": {"face": "(1 1 0)", "terminations": ["Ag, with Te at 0.65 Å beneath it as cut", "Te, with Al at 0.72 Å beneath it as cut"]}, "method": {"name": "r²SCAN+rVV10 on a slab, with HSE06 for the band edges that are marked so", "program": "dft", "known_error": "In our tests on ten faces, ionisation energies were on average 0.4 eV off in HSE06 and 0.8 in r²SCAN, and up to 1.1 and 1.7 too low (MgO), and seven faces' affinities 0.3 and 0.4 eV off on average, and up to 0.9 and 1.2; the surface energy is untested."}, "notes": ["The cut breaks 5.3 Ag–Te (2.79 to 2.81 Å), 2.7 Ag–S (2.55 Å) and 2.7 Al–Te (2.61 Å) bonds per nm², for the two new faces together.", "The slab's two sides differ, so its energy and stress are their means, and any pair of numbers is in the order of the terminations.", "The slab is bare and stoichiometric. A learned potential (PET-OMat) chose its cut and starting positions, from which r²SCAN+rVV10 relaxed it, with its middle held. A reconstruction may have been missed.", "The values leave out spin–orbit coupling.", "The remaining notes are on the crystal's structure and ground state.", "r²SCAN+rVV10 puts Cu's and Ag's filled d levels too high, so such a compound's gap is typically 0.6 to 1.1 eV too narrow, and can close."], "caution": "Some of these results are doubtful; see the notes after them.", "values": {"mean_surface_energy_J_per_m2": 0.48, "ionisation_energy_eV": [5.55, 5.78], "electron_affinity_eV": [3.61, 3.84], "ionisation_energy_hse06_eV": [5.87, 6.11], "electron_affinity_hse06_eV": [3.44, 3.68], "mean_tensile_surface_stress_averaged_over_directions_N_per_m": 0.6, "outer_atoms_move_out_from_slab_middle_A": [{"Ag": -1.06}, {"Te": 0.05}]}, "structure": {"cell": {"a": 8.503, "b": 8.535, "c": 6.848, "beta": 125.71}, "sites": [["Ag", "4a", 0, 0.1505, 0], ["Al", "4a", 0.0387, 0.3913, 0.498], ["Te", "4a", 0.1625, 0.1333, 0.746], ["S", "4a", 0.1348, 0.3997, 0.2505]], "relaxed_in": "r²SCAN+rVV10", "starting_structure": "a calculated one from the Open Quantum Materials Database", "slab": {"atoms": 32, "thickness_A": 21.5, "surface_cell": {"a": 6.02, "b": 6.85, "gamma": 114.3}}}, "ground_state": {"method": "r²SCAN+rVV10", "program": "dft", "energy_above_hull_meV_per_atom": 61, "magnetic_order": "none"}, "notes_on_the_results": {"notes": ["Relaxing moves Ag atoms by up to 1.3 Å, so the values are of a face that has rearranged, and may no longer end as it was cut.", "Another cut of this face gives 0.52 J/m², as the mean of its two sides."]}, "run_times": {"this_property": ["The learned potential PET-OMat, first guess at the structure, which DFT may not use (8 atoms): 9 s on 4 vCPUs (AMD EPYC).", "The learned potential PET-OMat, screening and relaxations of candidate slabs, 3 runs (at most 128 atoms): from 68 s (1 face) to 5.5 min (13 faces) on 16 vCPUs (AMD EPYC), summing to 8.1 min.", "r²SCAN+rVV10 relaxation in a fixed cell, 10 runs (9 k-points, cell with vacuum): from 19 s (24 atoms, 5 steps) to 47 s (32 atoms, 6 steps) on 16 vCPUs (AMD EPYC), summing to 4.7 min.", "r²SCAN+rVV10 single point, 9 runs: from 10 s (8 atoms, 54 k-points) to 33 s (24 atoms, 9 k-points, cell with vacuum) on 4 vCPUs (AMD EPYC), summing to 2.9 min.", "r²SCAN+rVV10 single point, 13 runs (cell with vacuum): from 14 s (24 atoms, 12 k-points) to 24 s (32 atoms, 12 k-points) on 16 vCPUs (AMD EPYC), summing to 4.2 min.", "r²SCAN+rVV10 single point with band energies, 5 runs (bands at 20 k-points, cell with vacuum): from 43 s to 86 s (both of those: 32 atoms, 12 k-points) on 16 vCPUs, summing to 4.8 min.", "r²SCAN+rVV10 single point with band energies, 2 runs (8 atoms, bands at 1 k-point): 7 s (36 k-points) and 11 s (48 k-points) on 4 vCPUs (AMD EPYC).", "HSE06 single point with band energies (8 atoms, 48 k-points, bands at 2 k-points): 21 s on 16 vCPUs (AMD EPYC).", "HSE06 single point, 5 runs (24 atoms, 4 k-points, cell with vacuum): 25 to 40 s each on 16 vCPUs (AMD EPYC), summing to 2.5 min.", "Together these used 6.8 vCPU-hours.", "These runs were for 5 cuts of its faces together."]}}